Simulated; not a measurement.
{"material": "ZnS with Cd on 4.17% of the cation sites, stress-free", "series": ["Wurtzites with 2 Cd on cation sites, in a cell of 48 formula units, stress-free: the host changes", "ZnS with 2 X on cation sites, in a cell of 48 formula units, stress-free: the element X changes", "ZnS with n Cd on cation sites, in a cell of 48 formula units, stress-free: the number n changes"], "method": "Plane-wave PAW DFT in our DFT code, with static nuclei, in a neutral periodic cell of 48 formula units, Zn46Cd2S48. Structures were searched with the learned potential PET-MAD, which also proposed the steps, and relaxed on r²SCAN+rVV10's forces at the k-point (¼, ¼, ¼). Values in r²SCAN, PBEsol and LDA are each relaxed again in that functional, on its own lattice, and HSE06's are single points on the r²SCAN+rVV10 structures. Energies, gaps and charges are taken on four k-points that include Γ, after a search for lower electronic states, which also tries spin in the main method, and in the others if the gap is narrow. A gap is between the last filled and the first empty level there, a defect's included. The smooth cutoff is centred at 570 eV, or 510 eV in HSE06. The cell's size and c/a are free, and it keeps its hexagonal or cubic shape. The cations are in one fixed quasi-random arrangement. Coordinations are Hoppe's effective ones, with their weighted bond lengths. The layered structure is the wurtzite's own cell, relaxed with each column's mean buckling held at zero, so it needn't be a minimum. Rock salt and zinc blende have a quasi-random arrangement of their own. Two cells' levels are lined up by the mean electrostatic potential at their S atoms. There is no vibrational, surface or interface energy.", "known_errors": ["The checks against measurements give mean differences, for r²SCAN+rVV10 unless another method is named. Our marks were set beforehand. A value's is in brackets, and changes between compositions or stresses have to be within 50% of their size, with 80% going the right way.", "The lattice constant a, against AlScN and GaScN films: 0.8% off on 13 values (mark 1%); the changes are 31% off; 9 of 9 go the right way. This met our marks.", "The ratio c/a, against AlScN, AlBN, GaScN and ZnMgO films: 0.9% off on 20 values (mark 1.5%); the changes are 33% off; 12 of 12 go the right way. This met our marks.", "The HSE06 gap, against AlScN, AlBN, AlYN and ZnMgO films: 12% off on 13 values (mark 10%); the changes are 39% off; 7 of 8 go the right way. This missed our marks.", "The dopant's share past which rock salt is lower than wurtzite, against where it first appears in films: 33% off on 4 values (mark 25%). This missed our marks. It's 49% against 35 to 40% in AlScN, 37% against 58% in ZnMgO, and 19% against 30% in AlCrN.", "Other dopants weren't checked, nor the effects of vacancies or strain.", "VASP's r²SCAN+rVV10 differs by 1% on 7 energies (of 339 meV per formula unit on average).", "In undoped crystals, on 33 energies (of 350 meV per formula unit on average), the differences from the RPA are 3% for r²SCAN+rVV10, 5% for r²SCAN, 9% for PBEsol, 6% for LDA and 4% for HSE06.", "A doped cell's stress-free phases are searched twice, the second time harder. So a lower form may remain.", "Another quasi-random arrangement of the dopants changed 36 energies between phases by 5% on average, and 27 meV per formula unit at most."], "energy_over_the_wurtzite_phase_meV_per_formula_unit": {"layered hexagonal (held flat)": {"r²SCAN+rVV10": 342.1, "r²SCAN": 340.7, "PBEsol": 334.7, "LDA": 354.6, "HSE06": 329.6, "methods_agree_on_the_sign": "yes"}, "zinc blende": {"r²SCAN+rVV10": -5.4, "r²SCAN": -5.0, "PBEsol": -5.3, "LDA": -6.7, "HSE06": -3.0, "methods_agree_on_the_sign": "yes"}}, "lowest_of_these": {"r²SCAN+rVV10": "zinc blende", "r²SCAN": "zinc blende", "PBEsol": "zinc blende", "LDA": "zinc blende", "HSE06": "zinc blende"}, "changes": {"from": "ZnS, stress-free", "the layered hexagonal (held flat) phase's energy over the wurtzite phase's, in meV per formula unit": {"r²SCAN+rVV10": -7.6, "r²SCAN": -8.2, "PBEsol": -6.5, "LDA": -7.0, "HSE06": -5.5, "methods_agree_on_the_sign": "yes"}, "the zinc blende phase's energy over the wurtzite phase's, in meV per formula unit": {"r²SCAN+rVV10": 0.4, "r²SCAN": 0.3, "PBEsol": 0.3, "LDA": 0.2, "HSE06": 0.2, "methods_agree_on_the_sign": "too close to tell"}, "the wurtzite phase's gap, in eV": {"r²SCAN+rVV10": -0.08, "r²SCAN": -0.08, "PBEsol": -0.07, "LDA": -0.08, "HSE06": -0.09, "methods_agree_on_the_sign": "yes"}, "the wurtzite phase's last filled and first empty levels, in eV": {"HSE06": [-0.01, -0.09]}}, "phases": {"wurtzite": {"search": "PET-MAD relaxed 51 starts, of which 51 kept this phase, and r²SCAN+rVV10 refined 2.", "r²SCAN+rVV10": {"a_A": 3.805, "c_A": 6.247, "c_over_a": 1.642, "mean_u": 0.374, "least_and_most_buckling_of_a_column_A": [0.7, 0.8], "volume_per_cation_site_A3": 39.16, "by_element": {"Zn": {"coordination": 4.0, "bond_A": 2.328, "bader_charge_e": 0.97}, "Cd": {"coordination": 4.0, "bond_A": 2.495, "bader_charge_e": 0.93}, "S": {"coordination": 4.0, "bond_A": 2.332, "bader_charge_e": -0.97}}}, "r²SCAN": {"a_A": 3.821, "c_A": 6.27}, "PBEsol": {"a_A": 3.796, "c_A": 6.23}, "LDA": {"a_A": 3.752, "c_A": 6.164}, "gap_eV": {"r²SCAN+rVV10": 2.7, "r²SCAN": 2.7, "PBEsol": 2.09, "LDA": 2.11, "HSE06": 3.41}}, "layered hexagonal (held flat)": {"r²SCAN+rVV10": {"a_A": 3.956, "c_A": 5.809, "c_over_a": 1.469, "mean_u": 0.5, "least_and_most_buckling_of_a_column_A": [0.0, 0.0], "volume_per_cation_site_A3": 39.37, "by_element": {"Zn": {"coordination": 3.3, "bond_A": 2.3, "bader_charge_e": 1.0}, "Cd": {"coordination": 4.2, "bond_A": 2.541, "bader_charge_e": 0.97}, "S": {"coordination": 3.3, "bond_A": 2.309, "bader_charge_e": -1.0}}}, "r²SCAN": {"a_A": 3.952, "c_A": 5.965}, "PBEsol": {"a_A": 3.96, "c_A": 5.698}, "LDA": {"a_A": 3.921, "c_A": 5.612}, "gap_eV": {"r²SCAN+rVV10": 1.85, "r²SCAN": 2.02, "PBEsol": 1.17, "LDA": 1.07, "HSE06": 2.56}, "last_filled_and_first_empty_levels'_shifts_from_the_wurtzite_phase_eV": {"HSE06": [0.07, -0.78]}}, "rock salt": {"search": "PET-MAD relaxed 43 starts, of which 2 kept this phase, and r²SCAN+rVV10 refined 2.", "not_found": "In r²SCAN+rVV10 it distorted past our own limit of 0.40 Å rms. It ended 0.50 Å rms from that lattice's sites. That end lies at +502.4 meV per formula unit from the wurtzite phase."}, "zinc blende": {"search": "PET-MAD relaxed 51 starts, of which 51 kept this phase, and r²SCAN+rVV10 refined 2.", "r²SCAN+rVV10": {"a_A": 5.388, "volume_per_cation_site_A3": 39.11, "by_element": {"Zn": {"coordination": 4.0, "bond_A": 2.327, "bader_charge_e": 0.97}, "Cd": {"coordination": 4.0, "bond_A": 2.495, "bader_charge_e": 0.92}, "S": {"coordination": 4.0, "bond_A": 2.331, "bader_charge_e": -0.96}}}, "r²SCAN": {"a_A": 5.41}, "PBEsol": {"a_A": 5.375}, "LDA": {"a_A": 5.316}, "gap_eV": {"r²SCAN+rVV10": 2.63, "r²SCAN": 2.63, "PBEsol": 2.02, "LDA": 2.05, "HSE06": 3.35}, "last_filled_and_first_empty_levels'_shifts_from_the_wurtzite_phase_eV": {"HSE06": [-0.02, -0.08]}}}, "r²SCAN+rVV10_structure_of_the_wurtzite_phase": {"cell_A": [[11.414, 0.0, 0.0], [0.0, 13.18, 0.0], [0.0, 0.0, 12.494]], "fractional_positions": {"Zn": "0.9997 0.0007 0.9997; 0.1658 0.2511 0.9996; 0.0016 0.1672 0.2506; 0.1661 0.4181 0.2498; 0.9984 0.0002 0.5002; 0.1650 0.2537 0.5004; 0.0003 0.1668 0.7495; 0.1665 0.4172 0.7498; 0.9999 0.4998 0.0001; 0.1665 0.7486 0.9999; 0.0013 0.6664 0.2502; 0.1648 0.9151 0.2467; 0.9982 0.4995 0.5001; 0.1646 0.7467 0.4998; 0.0006 0.6661 0.7497; 0.1649 0.9154 0.7531; 0.3329 0.0003 0.0008; 0.5005 0.2503 0.9998; 0.3315 0.1692 0.2472; 0.4987 0.4138 0.2501; 0.5016 0.2531 0.5000; 0.3330 0.1687 0.7528; 0.4991 0.4161 0.7499; 0.3332 0.4999 0.0003; 0.4985 0.7499 0.9967; 0.3313 0.6661 0.2508; 0.4997 0.9186 0.2469; 0.3335 0.5002 0.4996; 0.5003 0.7480 0.5035; 0.3324 0.6661 0.7495; 0.5015 0.9168 0.7531; 0.6676 0.0009 0.0001; 0.8338 0.2493 0.9999; 0.6668 0.1664 0.2501; 0.8349 0.4132 0.2498; 0.6686 0.0001 0.5000; 0.8336 0.2487 0.4997; 0.6666 0.1668 0.7498; 0.8343 0.4154 0.7501; 0.6670 0.4979 0.9967; 0.8351 0.7513 0.9967; 0.8354 0.9199 0.2502; 0.6685 0.4974 0.5036; 0.8352 0.7515 0.5032; 0.6670 0.6664 0.7508; 0.8335 0.9181 0.7495", "Cd": "0.3332 0.0004 0.4994; 0.6670 0.6664 0.2501", "S": "0.0010 0.0023 0.1859; 0.1653 0.2523 0.1860; 0.0010 0.1667 0.4374; 0.1655 0.4194 0.4366; 0.0008 0.0001 0.6869; 0.1668 0.2506 0.6871; 0.0003 0.1668 0.9361; 0.1665 0.4173 0.9367; 0.9989 0.5001 0.1869; 0.1666 0.7485 0.1861; 0.9977 0.6651 0.4369; 0.1557 0.9102 0.4323; 0.9997 0.4997 0.6867; 0.1665 0.7500 0.6866; 0.0004 0.6657 0.9359; 0.1660 0.9158 0.9394; 0.3314 0.0017 0.1883; 0.5002 0.2483 0.1861; 0.3329 0.1789 0.4327; 0.5013 0.4189 0.4368; 0.3329 0.0003 0.6993; 0.4998 0.2497 0.6868; 0.3329 0.1676 0.9392; 0.4988 0.4163 0.9362; 0.3338 0.4998 0.1873; 0.4889 0.7547 0.1818; 0.3336 0.6669 0.4375; 0.5109 0.9103 0.4325; 0.3333 0.4998 0.6863; 0.4995 0.7505 0.6899; 0.3323 0.6657 0.9357; 0.5007 0.9177 0.9390; 0.6677 0.0004 0.1865; 0.8344 0.2474 0.1868; 0.6661 0.1666 0.4371; 0.8332 0.4149 0.4367; 0.6663 0.0002 0.6867; 0.8335 0.2493 0.6865; 0.6667 0.1671 0.9365; 0.8347 0.4155 0.9364; 0.6670 0.4881 0.1823; 0.8442 0.7566 0.1823; 0.6687 0.6649 0.4498; 0.8335 0.9167 0.4369; 0.6670 0.4988 0.6899; 0.8341 0.7508 0.6896; 0.6671 0.6663 0.9383; 0.8334 0.9181 0.9358"}}, "run_times": ["one phase's search with PET-MAD, and its r²SCAN+rVV10 relaxations in our DFT code, 6 runs (96 atoms): 89 to 777 s each on 8 vCPUs (AMD EPYC 9755, Intel Xeon).", "one route's r²SCAN+rVV10 relaxations and elastic bands in our DFT code, with starts and steps from PET-MAD (96 atoms): 1,285 s on 8 vCPUs (AMD EPYC 9755).", "r²SCAN+rVV10 single points in our DFT code, with a search for lower electronic states and Bader charges (96 atoms): 981 s on 8 vCPUs (AMD EPYC 9755).", "the phases, bands and saddle relaxed again in r²SCAN, in our DFT code, with steps from PET-MAD (96 atoms): 1,933 s on 8 vCPUs (AMD EPYC 9755).", "r²SCAN single points in our DFT code, with a search for lower electronic states (96 atoms): 188 s on 8 vCPUs (AMD EPYC 9755).", "the phases, bands and saddle relaxed again in PBEsol, in our DFT code, with steps from PET-MAD (96 atoms): 1,010 s on 8 vCPUs (AMD EPYC 9755).", "PBEsol single points in our DFT code, with a search for lower electronic states (96 atoms): 116 s on 8 vCPUs (AMD EPYC 9755).", "the phases, bands and saddle relaxed again in LDA, in our DFT code, with steps from PET-MAD (96 atoms): 1,013 s on 8 vCPUs (AMD EPYC 9755).", "LDA single points in our DFT code, with a search for lower electronic states (96 atoms): 126 s on 8 vCPUs (AMD EPYC 9755).", "HSE06 single points in our DFT code, with a search for lower electronic states (96 atoms): 47 s on one H100."]}